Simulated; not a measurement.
{"title": "A matched pair for the selective deposition of Ru: Ru(cymene)(chd), with no inhibitor, on TiN(100) and on SiO₂", "precursor": "Ru(cymene)(chd) [(1,3-cyclohexadiene)(p-cymene)ruthenium]", "co-reactant": "H₂ [hydrogen]", "series": ["Selective deposition: Ru(cymene)(chd) [(1,3-cyclohexadiene)(p-cymene)ruthenium], with no inhibitor, on two surfaces. The first is each member in turn, and the second is amorphous SiO₂ with 4.1 OH per nm²", "Selective deposition: each precursor, with no inhibitor, on two surfaces. The first is bare TiN(100), and the second is amorphous SiO₂ with 4.1 OH per nm²"], "method": "Plane-wave PAW DFT, on periodic slabs. Learned potentials quenched any glass and proposed the poses and paths, and r²SCAN+rVV10 refined the lowest, so it gives the structures, bond lengths and charges. The other functionals' energies are single points on those structures, with hybrids only where the slab has a gap. A lower pose or path may exist, and only a few sorts of first reaction were searched.", "known_errors": "Such calculations failed our test of whether they predict a measured selectivity. A kinetic rule, which we fixed beforehand, turned their energies into a call of growth on one surface, on the other, or with no selectivity. It was right for 22 of 50 published cases (44%), where always saying “no selectivity” is right for 25. Of the 25 selective cases it got 6 and had 3 backwards, and it called 9 of the other 25 selective. Where all the functionals agreed it was right for 19 of 38. On 24 further cases it got 11, as does that same guess. This tests the slabs, the energies and that rule together, and says nothing of any one energy's accuracy. The simpler comparisons of rates that are given here weren't tested themselves, and neither they nor the methods' agreement should be read as a forecast of whether or where a film grows. Each surface is one small, ideal patch, which is taken to stay as it is. A rate is that of the most reactive site that was found, however scarce, so a face with few such sites can seem as reactive as one with many. Steps, grain boundaries, dirt, later reactions, the precursor's decomposition in the gas and the growth of nuclei are left out, so a ratio of first steps' rates isn't a film's selectivity. This method's transition states missed our check against measurements: r²SCAN+rVV10 put 18 of 19, mostly of small molecules on silicon and metals, lower against the gas than experiments do, and was off by 0.38 eV on average (76% of their mean size, or 3.7 decades in a rate at 250 °C), and rev-vdW-DF2 by 0.30 eV (59%). A second check judged r²SCAN+rVV10's mean errors by pass marks that we fixed beforehand. Its measurements are mostly of small molecules, and its desorptions mostly of weakly bound ones, near 200 K. The 55 free-energy barriers to desorption from metals were 22% off, mostly too high, which passes, but is no better than guessing one value for all (rev-vdW-DF2 was 30% off, mostly too low, and misses). Without Au and Ag r²SCAN+rVV10's error is 32%, which would miss. The 31 on bare oxides and graphite were 18% off, which passes (rev-vdW-DF2 was 29% off, and misses). The 20 prefactors of desorption were 1.5 decades off, mostly too high, which only just passes, but is no better than guessing one value for all. The 16 free-energy barriers to a first reaction on metals were 26% off, mostly too low, which misses (rev-vdW-DF2 was 26% off, mostly too low, and misses). The 14 free-energy barriers to a layer's decomposition on metals were 51% off, mostly too high, which misses, and is no better than guessing one value for all (rev-vdW-DF2 was 50% off, and misses). The worst was four times too high, in a perfect layer that left its fragments no free site, and 3 more layers gave no value. The 10 chances that a precursor reacts at a collision were 4.2 decades off, too high in 8, which misses, and is no better than guessing one value for all (rev-vdW-DF2 was 4.0 decades off, too high in 8, and misses). About half of those references are our estimates from the dose that saturates a face, whereas the calculation is for its best site. The 12 chances that H₂ or CH₄ reacts at a collision with a metal were 1.6 decades off, too high in 12, which passes (rev-vdW-DF2 was 1.0 decades off, too high in 10, and passes). The 43 full layers' densities were 27% off, which misses. On metals the outcome was right for 42 of 43 molecules that react on heating, and 18 of 27 that leave whole, which misses. Another 5 of its slowest cases hadn't ended. No rate was checked for a precursor of Mo, Ru or Hf, on a native oxide, or for any precursor on a layer. The SiO₂ slab isn't in its lowest form. The values here count from the slab as it was prepared, unless they say otherwise.", "definitions": "Energies are electronic ones, in eV, with no zero-point term. A binding energy, a top and a reaction energy count from the surface and the molecule apart, and are negative where they lie lower. A reaction's top is its highest saddle, or what stands in for one, and its products may lie higher still. Its barrier is that top above the whole molecule's bound state, as it's given. No barrier was searched between that state and the gas or a path's start, so the desorption barrier is taken as the binding's size. A reaction's values are those of the site where its path was followed, and its product may lie lower at another. A table of the fastest reaction's rates takes each method's own fastest at each temperature. A star marks what is bound to the surface, and ·H a molecule or ligand that has taken up a hydrogen.", "rates": {"about": "Rates are by transition-state theory, from each named method's energies on r²SCAN+rVV10's structures, with a value for each temperature. The spread is the range of the methods' logarithms. rev-vdW-DF2 and optB88-vdW are close kin, so their agreement shows little. Gases are ideal, with their translation, rigid rotation, symmetry number and spin. Calculated vibrations are r²SCAN+rVV10's harmonic ones, of the whole molecule and of the surface's light atoms that it engages. A small imaginary one counts as real, and any under 50 cm⁻¹ is raised to that. Estimated vibrations come from a rule of ours, which turns a gas's rigid motions into soft vibrations and is fitted to calculated ones, so their prefactors are only typical ones. On 919 calculated states, most of them outside that fit, it misses the free energy's thermal part by 12% on average (about 13-fold in a rate at 280 °C), and by far more with bulky ligands, so it's shifted to match a like calculated state where there is one. Where H₂ meets a precursor's fragment, the estimate for a top or an added product is instead the median of the like calculated ones, which misses those by 7% on average. Every site is taken to cover 0.2 nm², to match the calculated one, to ignore its neighbours and to trap each molecule that strikes it while it's empty. Desorption follows from that by detailed balance. “At once” marks a constant over kT/h, about 10¹³ s⁻¹, where this theory fails and no spread is given. A reaction's rate is how fast an unreacted site is converted for good, if that were its only reaction. A product can fall back until its by-product leaves, or until a further step uses it up, which is assumed to take a second. Only the time that a site spends unreacted is counted, so a rate can exceed that step's. An H atom that splits off an arriving molecule on a metal is assumed not to return. The rate includes the wait for a molecule, so it can't exceed the collisions, and methods that all reach that limit may still differ on the barrier. Tunnelling, other conformers and a weakly bound molecule's free gliding are left out, so the spread isn't the whole error. These are single steps on an ideal face, and not rates of growth.", "celsius": [150, 250, 350], "pressures_Pa": {"precursor": 10, "co-reactant": 100}}, "surfaces": {"TiN(100)": {"is": "bare TiN(100)", "work_function_eV": {"r²SCAN+rVV10": 2.79}}, "SiO₂": {"is": "amorphous SiO₂ with 4.1 OH per nm²", "note": "This is one patch of 1.5 nm² of one glass, whose sites differ from each other and from other patches'. It has strained small rings, and hollows about 5 Å deep.", "slab's_band_edges_from_the_vacuum_eV": {"r²SCAN+rVV10": {"highest_filled": -8.15, "lowest_empty": -1.93}, "HSE06-D3(BJ)": {"highest_filled": -9.09, "lowest_empty": -1.75}}}}, "precursor_on_the_clean_surfaces": {"SiO₂": {"cell": "1.45 nm², 101 atoms before the gas, 1×1 k-points and 540 eV", "whole_molecule": {"held_by": "no bond or hydrogen bond, going by distances", "shortest_distances_Å": {"its Ru to the face's H": 2.72}, "its_most_stretched_bond": "Ru–C, by 3%", "bader_charge_of_the_bound_molecule_e": 0.1, "binding_energy_eV": {"r²SCAN+rVV10": -1.28, "rev-vdW-DF2": -1.12, "optB88-vdW": -1.56, "HSE06-D3(BJ)": -1.37, "ωB97M-V": -1.41, "spread": "0.44 eV (34%)"}, "vibrations": "calculated"}, "fastest_reaction_by_r²SCAN+rVV10_at_250_C": {"equation": "O–H* + Ru(cymene)(chd) → O–Ru(cymene)(chd·H)*", "doubts": ["Some of these results are doubtful; see the notes after them."], "sort": "addition of the face's O–H to its chd ligand and its Ru", "lengths_at_its_top_Å": {"O–H, parting": 2.16, "H–C, forming": 1.1, "Ru–O, forming": 3.05}, "bader_charge_of_the_gas's_atoms_at_its_end_e": 0.79, "reaction_energy_eV": {"r²SCAN+rVV10": -1.26, "rev-vdW-DF2": -1.03, "optB88-vdW": -1.51, "HSE06-D3(BJ)": -1.16, "ωB97M-V": -1.32, "spread": "0.48 eV (38%)"}, "vibrations": "calculated", "log10_prefactor_per_second_at_250_C": 12.0, "notes_on_the_results": {"doubts": ["By r²SCAN+rVV10 at 250 °C its product mostly falls back, so its rate rests on the assumed further step, and would be higher if that is quicker.", "Its saddle is very loose, or another motion's."]}}, "other_reactions": [{"equation": "O–H* + Ru(cymene)(chd) → O–Ru(chd)(cymene·H)*", "doubts": ["Some of these results are doubtful; see the notes after them."], "notes_on_the_results": {"doubts": ["At 250 °C its product mostly falls back.", "A path with a saddle 0.20 eV lower was passed over, for its poorer product or its other stages.", "Its reaction energy is that of a lower form of the product, to which no way was calculated."]}}, {"equation": "Ru(cymene)(chd) → Ru(cymene)* + chd, with further changes of bonds", "doubts": ["Some of these results are doubtful; see the notes after them."], "notes_on_the_results": {"doubts": ["Its saddle is very loose, or another motion's.", "Bonds other than its own changed too, and the energies include that."]}}]}}, "co_reactant_on_the_clean_surface": {"TiN(100)": {"cell": "1.16 nm², 104 atoms before the gas, 3×3 k-points and 510 eV", "whole_molecule": {"held_by": "no bond or hydrogen bond, going by distances", "shortest_distances_Å": {"its H to the face's Ti": 2.24}, "bader_charge_of_the_bound_molecule_e": -0.02, "binding_energy_eV": {"r²SCAN+rVV10": -0.18, "rev-vdW-DF2": -0.12, "optB88-vdW": -0.13, "spread": "0.06 eV (33%)"}, "vibrations": "calculated", "desorption": {"log10_rate_constant_per_second": {"r²SCAN+rVV10": ["at once", "at once", "at once"], "rev-vdW-DF2": ["at once", "at once", "at once"], "optB88-vdW": ["at once", "at once", "at once"]}}}, "fastest_reaction_by_r²SCAN+rVV10_at_250_C": {"equation": "H₂ → H* + H*, on the face's metal atoms", "doubts": ["Some of these results are doubtful; see the notes after them."], "sort": "scission of its H–H bond on the face's metal atoms", "lengths_at_its_top_Å": {"H–H, parting": 1.4}, "bader_charge_of_the_gas's_atoms_at_its_end_e": -1.01, "barrier_eV": {"r²SCAN+rVV10": 1.18, "rev-vdW-DF2": 1.27, "optB88-vdW": 1.26, "spread": "0.09 eV (8%)"}, "top_eV": {"r²SCAN+rVV10": 1.01, "rev-vdW-DF2": 1.16, "optB88-vdW": 1.13, "spread": "0.15 eV (15%)"}, "reaction_energy_eV": {"r²SCAN+rVV10": 0.34, "rev-vdW-DF2": 0.64}, "vibrations": "calculated", "log10_prefactor_per_second_at_250_C": 12.2, "notes_on_the_results": {"doubts": ["By r²SCAN+rVV10 at 250 °C its H could return within a second, so its rate holds only if that H is carried off."]}}, "log10_rate_of_the_fastest_reaction_per_site_per_second": {"r²SCAN+rVV10": [-7.3, -5.1, -3.6], "rev-vdW-DF2": [-9.1, -6.6, -4.8], "optB88-vdW": [-8.8, -6.3, -4.6], "spread": [1.8, 1.5, 1.2]}, "other_reactions": [{"equation": "H₂ → H* + H*, with one H going to the face's N", "r²SCAN+rVV10": {"top_eV": 0.68, "reaction_energy_eV": 0.59}, "notes_on_the_results": {"doubts": ["At 250 °C its product mostly falls back."]}}]}}, "run_times": {"about": "Measured hours of all the calculations that this pair draws on, most of which other records share. A card is a GPU.", "programs": ["dft", "dft", "PET-MAD-S 1.6.0", "dft-python", "simple-dftd3 1.7"], "r²SCAN+rVV10": {"core_hours": 1733.28}, "rev-vdW-DF2": {"core_hours": 49.65}, "optB88-vdW": {"core_hours": 53.72}, "HSE06-D3(BJ)": {"core_hours": 36.95, "card_hours": 0.09}, "ωB97M-V": {"core_hours": 254.81, "card_hours": 0.21}, "searches, and other runs": {"core_hours": 448.28, "card_hours": 0.31}}}